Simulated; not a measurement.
{"formula": "MnCr2O4", "space_group": "Fd-3m", "property": "Bader charges", "method": {"name": "r²SCAN+U (U = 1.7 eV on Mn and 1 eV on Cr), with Bader's analysis of the density", "program": "our DFT code", "known_error": "In our tests on over 100 crystals, our DFT code's and VASP's mean charges of an element differed by 0.01 e in the median, and by about 0.3 e at most, in perchlorates, where our DFT code's match a calculation with all the electrons."}, "notes": ["A Bader charge is not an oxidation state: in a salt it's usually smaller, and in an alloy it also counts how the atoms share the space.", "Our own script averages the atoms' charges, and gives any maximum of the density on a bond between two like atoms of a non-metal or metalloid to those atoms.", "The remaining notes are on the crystal's structure and ground state.", "In our tests on oxides, the gap in r²SCAN with a U missed measured ones by 0.5 eV on average, and was about as often too wide as too narrow.", "r²SCAN+U can choose the wrong magnetic order, or give one to a crystal that really has none."], "caution": "The crystal's structure or ground state is in some doubt; see the notes after the results.", "structure": {"origin_choice": 2, "cell": {"a": 8.45}, "sites": [["Mn", "8a", 0.125, 0.125, 0.125], ["Cr", "16d", 0.5, 0.5, 0.5], ["O", "32e", 0.2641, 0.2641, 0.2641]], "relaxed_in": "r²SCAN+U (U = 1.7 eV on Mn and 1 eV on Cr)", "starting_structure": "a measured one from the Crystallography Open Database"}, "values": {"mean_charges_e": {"Mn": 1.5, "Cr": 1.85, "O": -1.3}, "mean_basin_volumes_Å3": {"Mn": 11.8, "Cr": 7.7, "O": 12.0}}, "ground_state": {"method": "r²SCAN+U", "program": "our DFT code", "energy_above_hull_meV_per_atom": 0, "magnetic_order": "ferrimagnetic"}, "notes_on_the_results": {"notes": ["The remaining notes are on the crystal's structure and ground state.", "The lowest calculated mixture of competing phases rests on the fitted energy of Cr, with which that metal's compounds are usually off by 0.1 eV for each of its atoms, and seldom by over 0.3. Alloys and other metal-rich compounds of Cr are left out in r²SCAN+U, and one of them might lower the mixture."]}, "run_times": {"this_property": ["Our DFT code, r²SCAN+U single point with Bader charges (14 atoms, 7×7×7 k-mesh, spin-polarised): 27 s on 4 vCPUs (AMD EPYC)."]}}